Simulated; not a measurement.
{"formula": "Ge(SO3)2", "space_group": "P2_1/c", "property": "point defect", "of": {"defect": "interstitial Cu"}, "method": {"name": "HSE06 supercell at one k-point, with the atoms held where r²SCAN left them after a search in PBEsol, and corrected for its size", "program": "VASP 6.6.1, with our DFT code for the band gap and the permittivities, and pydefect 0.10.1 for the correction"}, "notes": ["Charges from +3 to −1 were calculated, in a supercell of 72 atoms whose images lie 9.8 Å apart. There, at one mean-value k-point, away from Γ, VASP relaxed twelve defect structures with PBEsol, and then, with r²SCAN, the best at each charge that the defect held. A relaxation stops, often at its first step in the second functional, once it is predicted to gain under 4 meV more in the first or 8 meV in the second, and that gain is counted. One that runs out of steps may have up to 50 meV left. The size correction (after Kumagai and Oba) uses a static permittivity of 6.0 to 8.7 by axis.", "VASP then ran HSE06 on five of the defect's structures and on the perfect cell, with the atoms held. Those are the states that were stable in r²SCAN or might become so, with any other spin that lay lowest in PBEsol but that neither of the two could hold, and the hybrid hasn't tested any other charge. The valence-band top is the perfect cell's highest level, moved by r²SCAN's step from its k-point to the true top, and the gap of 5.1 eV is HSE06's by our DFT code.", "Where Cu has a partly filled d or f shell, its levels are less sure, since its structures and spins come from semilocal functionals, and a hybrid too can misplace such a shell.", "Each charge's spin was chosen at a k-point that splits degenerate levels, and in PBEsol unless another came close there, so a higher one may be the true one. Only its likeliest places were calculated, so a lower one may have been missed. Only the nearest neighbours are listed, so longer bonds may be left out.", "The remaining notes are on the crystal's structure and ground state.", "The gap in r²SCAN is typically 20 to 30% too narrow, by our tests."], "caution": "Some of these results are doubtful; see the notes after them.", "structure": {"cell": {"a": 4.907, "b": 6.643, "c": 8.67, "beta": 123.88}, "sites": [["Ge", "2a", 0, 0, 0], ["S", "4e", 0.32, 0.1866, 0.8086], ["O", "4e", 0.206, 0.0934, 0.2457], ["O", "4e", 0.2771, 0.1717, 0.9733], ["O", "4e", 0.3035, 0.7152, 0.5857]], "relaxed_in": "r²SCAN", "starting_structure": "a guess, made by putting other elements into another crystal's structure, and relaxing or resizing it with learned potentials"}, "values": {"host_band_gap_eV": 5.07, "stable_charges": [2, 1, -1], "transition_levels": [{"charges": "+2/+1", "above_valence_band_eV": 1.17, "below_conduction_band_eV": 3.9}, {"charges": "+1/-1", "above_valence_band_eV": 4.06, "below_conduction_band_eV": 1.01}]}, "ground_state": {"method": "r²SCAN", "program": "our DFT code", "energy_above_hull_meV_per_atom": 32, "magnetic_order": "none"}, "notes_on_the_results": {"notes": ["As the Fermi level rises through the gap, the defect's charge goes from +2 to +1, then −1. (+2/+1) lies 1.17 eV above the valence-band top and 3.90 eV below the conduction-band bottom. (+1/−1) lies 4.06 eV above the valence-band top and 1.01 eV below the conduction-band bottom. It takes more than one electron at once (negative U), and there the charge 0 lies 0.56 eV higher.", "Counting from the valence-band top, the study from r²SCAN's energies, in the same gap, has (+2/+1) at 1.27 eV; (+1/−1) at 4.06 eV.", "At a charge of +1, it has 4 O at 2.10 to 2.43 Å and 1 S at 2.16 Å. At a charge of +2, with one unpaired electron and 68% of the atoms' spin on one Cu, it has 2 O at 2.04 Å. At a charge of −1, it has 1 O at 1.95 Å and 1 S at 2.13 Å, and 2 O atoms have moved 0.8 to 0.9 Å off their sites.", "In the study in r²SCAN, the last hole at a charge of +2 is bound hardly more deeply, if at all, than one that traps itself in the perfect crystal, which gains 1.32 eV with its self-interaction avoided. So it may belong or pass to the host, and that charge may not be stable. HSE06 often makes so wide a gap too narrow, by a few tenths of an eV or, in the widest, by over 2 eV, so levels may lie further from one edge or both than is given, and one just inside the true gap may be missed."], "on_the_method": {"known_error": "This sort of defect wasn't checked systematically, but donors' levels deeper than 0.1 eV were 0.3 eV from measured ones on average, and anion vacancies' 0.5 eV."}}, "run_times": {"this_property": ["Our DFT code, r²SCAN single point (18 atoms, 48 k-points): 13 s on 4 vCPUs (Intel Xeon).", "Our DFT code, HSE06 single point with band energies (18 atoms, 24 k-points, bands at 1 k-point): 39 s on 16 vCPUs (AMD EPYC).", "Our DFT code, r²SCAN single point with band energies (18 atoms, 72 k-points, bands at 4 k-points): 13 s on 4 vCPUs (AMD EPYC).", "Our DFT code, r²SCAN DFPT Γ-point phonons, permittivity and Born charges with their ground state (18 atoms, 48 k-points, further k-points of its own for the field's response): 35 s on 16 vCPUs (AMD EPYC).", "pydefect, finite-size charge corrections, 18 runs: 2 to 4 s each on 4 vCPUs, summing to 47 s.", "Its runs, timed or not, include those on the perfect crystal, and the semilocal search for the defect's structures."]}}